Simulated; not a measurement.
{"formula": "Cr5Si3", "space_group": "I4/mcm", "property": "relaxed structure and ground state", "method": {"name": "revPBE", "program": "dft", "in_general": "The crystal is relaxed with density functional theory in a plane-wave PAW code, using revPBE, a GGA functional, with spin. DFT starts from a learned potential's guess (PET-MAD or PET-OMat) where that lies near the starting structure, and from the starting structure too where the guess goes far. A few collinear magnetic orders are tried wherever a moment survives, and the relaxation keeps the starting symmetry unless such an order lowers it. All this is at 0 K, for perfectly ordered crystals, without zero-point energy, spin–orbit coupling, a Hubbard U or long-range dispersion forces."}, "structure": {"cell": {"a": 9.11, "c": 4.602}, "sites": [["Cr", "4b", 0, 0.5, 0.25], ["Cr", "16k", 0.0762, 0.228, 0], ["Si", "4a", 0, 0, 0.25], ["Si", "8h", 0.1673, 0.6673, 0]], "relaxed_in": "revPBE", "starting_structure": "a measured one from the Crystallography Open Database", "before_relaxation": {"space_group": "I4/mcm", "cell": {"a": 9.17, "c": 4.636}, "sites": [["Cr", "4b", 0, 0.5, 0.25], ["Cr", "16k", 0.075, 0.224, 0], ["Si", "4a", 0, 0, 0.25], ["Si", "8h", 0.165, 0.665, 0]]}}, "values": {"volume_Å3_per_atom": 11.94, "density_g_per_cm3": 5.99, "formation_energy_eV_per_atom": -0.28, "band_gap_eV": 0.0, "magnetic_order": "none"}, "measured": ["Measured at an unlisted temperature: a = 9.170 Å and c = 4.636 Å (Dauben et al., Journal of Physical Chemistry 60, 443, 1956; COD 1527284). The relaxed volume is 2.0% smaller. In the measured cell, the relaxed fractional coordinates put every atom within 0.04 Å of its measured place."], "notes_on_the_results": {"notes": ["Relaxed Cr₅Si₃: space group I4/mcm, 16 atoms in the primitive cell, 11.94 Å³ per atom, 5.99 g/cm³", "Neighbours: Cr1 has 10 Cr (2 at 2.30 and 8 at 2.82 Å) and 4 Si at 2.44 Å. Cr2 has 6 Si at 2.40 to 2.63 Å and 9 Cr at 2.52 to 3.10 Å. Si1 has 2 Si at 2.30 Å and 8 Cr at 2.47 Å. Si2 has 10 Cr at 2.40 to 2.63 Å.", "Formation energy: −0.280 eV per atom, from antiferromagnetic bcc Cr (space group Im-3m) and Si (space group Fd-3m).", "Magnetism: no moments.", "No state is clearly lower than this one, of those found from 17 collinear starts.", "Band gap (revPBE): none, so it is a metal. The density of states at the Fermi level, averaged over about 0.1 eV, is 0.92 per eV per atom."]}, "run_times": {"this_calculation": ["revPBE single point, 48 runs: from 7 s (16 atoms, 160 k-points, light settings) to 3.2 min (16 atoms, 160 k-points, spin-polarised, light settings) on 4 vCPUs, summing to 71 min.", "revPBE single point (32 atoms, 324 k-points, spin-polarised): 62 s on 16 vCPUs (Intel Xeon).", "revPBE relaxation, 6 runs (16 atoms, spin-polarised): from 10 s (192 k-points, 6 steps) to 53 s (160 k-points, 9 steps) on 16 vCPUs, summing to 1.9 min.", "revPBE single point (16 atoms, 160 k-points, spin-polarised, light settings): 33 s on 4 vCPUs (AMD EPYC).", "revPBE single point with band energies (16 atoms, 320 k-points, bands at 140 k-points): 29 s on 16 vCPUs (Intel Xeon).", "Together these used 5.7 vCPU-hours."]}}